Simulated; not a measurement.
{"formula": "MgSc2Zr3N6", "space_group": "C2/m", "property": "Bader charges", "method": {"name": "r²SCAN, with Bader's analysis of the density", "program": "our DFT code", "known_error": "In our tests on over 100 crystals, our DFT code's and VASP's mean charges of an element differed by 0.01 e in the median, and by about 0.3 e at most, in perchlorates, where our DFT code's match a calculation with all the electrons."}, "notes": ["Sites are numbered by element in the order of the structure's list, and are given only where an element's atoms differ by 0.05 e or more.", "A Bader charge is not an oxidation state: in a salt it's usually smaller, and in an alloy it also counts how the atoms share the space.", "Our own script averages the atoms' charges, and gives any maximum of the density on a bond between two like atoms of a non-metal or metalloid to those atoms.", "Electrons between the atoms, as in an electride, count as an atom's unless the density has a maximum there."], "structure": {"cell": {"a": 13.958, "b": 3.205, "c": 6.395, "beta": 103.09}, "sites": [["Mg", "2a", 0, 0, 0], ["Sc", "4i", 0.3345, 0, 0.6686], ["Zr", "2c", 0, 0, 0.5], ["Zr", "4i", 0.3353, 0, 0.166], ["N", "4i", 0.1673, 0, 0.0824], ["N", "4i", 0.1663, 0, 0.584], ["N", "4i", 0.4996, 0, 0.253]], "relaxed_in": "r²SCAN", "starting_structure": "a calculated one from the Alexandria database"}, "values": {"mean_charges_e": {"Mg": 1.72, "Sc": 1.81, "Zr": 2.15, "N": -1.97}, "charges_of_unlike_sites_e": {"N1": -1.97, "N2": -1.93, "N3": -2.0}, "mean_basin_volumes_Å3": {"Mg": 4.9, "Sc": 8.9, "Zr": 10.9, "N": 14.0}}, "ground_state": {"method": "r²SCAN", "program": "our DFT code", "energy_above_hull_meV_per_atom": 19, "magnetic_order": "none"}, "run_times": {"this_property": ["Our DFT code, r²SCAN single point with Bader charges (12 atoms, 648 k-points): 13 s on 16 vCPUs (AMD EPYC)."]}}